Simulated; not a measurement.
{"formula": "NaLi2CeSb2", "space_group": "P-3m1", "property": "band gap", "method": {"name": "HSE06, without phonons or spin–orbit coupling", "program": "dft", "known_error": "We have no test on such magnets, and in our tests on 44 magnetic insulators of 3d metals HSE06 missed the measured gap by 0.7 eV on average."}, "notes": ["Whether the gap is direct is judged in the zone of the magnetic cell, which is twice as large as the crystal's primitive cell and folds its bands.", "Spin–orbit coupling, which is left out, splits a partly filled f shell, and may change this gap markedly.", "The remaining notes are on the crystal's structure and ground state.", "r²SCAN leaves the 4f electron of trivalent Ce at the Fermi level, which can make an insulator a metal. A partly filled 4f shell has several states in r²SCAN, and a calculation can end in one that is up to 0.1 eV per atom above the lowest.", "r²SCAN can choose the wrong magnetic order, or give one to a crystal that really has none."], "structure": {"cell": {"a": 4.71, "c": 7.582}, "sites": [["Na", "1a", 0, 0, 0], ["Li", "2d", "1/3", "2/3", 0.1568], ["Ce", "1b", 0, 0, 0.5], ["Sb", "2d", "1/3", "2/3", 0.7479]], "relaxed_in": "r²SCAN", "starting_structure": "a calculated one, made by putting other elements into a structure from the Materials Project or the Crystallography Open Database and relaxing it with the learned potential PET-OMat"}, "values": {"band_gap_eV": 0.65, "gap_type": "indirect", "least_direct_gap_eV": 0.88, "band_gap_with_spin_orbit_eV": null}, "ground_state": {"method": "r²SCAN", "program": "dft", "energy_above_hull_meV_per_atom": 0, "band_gap_eV": 0.77, "band_gap_with_spin_orbit_eV": 0.66, "magnetic_order": "antiferromagnetic"}, "notes_on_the_results": {"notes": ["HSE06 with spin–orbit coupling isn't set up here for magnets. The change that the coupling makes in r²SCAN would leave a gap of 0.55 eV, but what it does to this partly filled shell there needn't hold in HSE06."]}, "run_times": {"this_property": ["HSE06 single point with band energies, 2 runs (12 atoms, 45 k-points, bands at 7 k-points, spin-polarised): 8.2 to 10 min each on 16 vCPUs (AMD EPYC).", "PBEsol+U single point, 2 runs (12 atoms, 12 k-points, spin-polarised): 8 to 79 s each on 4 vCPUs (AMD EPYC).", "PBEsol+U search for the lowest filling of the orbitals (12 atoms, 12 k-points, spin-polarised, light settings): 43 s on 4 vCPUs (AMD EPYC).", "Together these used 5.1 vCPU-hours."]}}